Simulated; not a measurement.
{"formula": "KNaTlSb", "space_group": "F-43m", "property": "spin–orbit splittings at the band edges", "method": {"name": "r²SCAN with spin–orbit coupling", "program": "dft", "known_error": "In our tests on 11 semiconductors with no atom heavier than tellurium, r²SCAN's split-off energies were typically 5% under the measured ones (in Carrier and Wei, arXiv:cond-mat/0403409), while its gaps are usually too narrow, and its spin splittings have had only one test against measurement (Sakano et al., arXiv:1205.3005)."}, "notes": ["The bands, and so the gap, were made self-consistent with spin–orbit coupling, with no atom moved.", "The remaining notes are on the crystal's structure and ground state.", "With spin–orbit coupling a gap in r²SCAN+rVV10 is usually too narrow, so it needn't be nearer the real one than the gap without."], "caution": "The crystal's structure or ground state is in some doubt; see the notes after the results.", "structure": {"cell": {"a": 7.866}, "sites": [["K", "4a", 0, 0, 0], ["Na", "4c", 0.25, 0.25, 0.25], ["Tl", "4d", 0.75, 0.75, 0.75], ["Sb", "4b", 0.5, 0.5, 0.5]], "relaxed_in": "r²SCAN+rVV10", "starting_structure": "a calculated one from the Alexandria database"}, "values": {"r²SCAN_gap_without_the_coupling_eV": 0.34, "r²SCAN_gap_with_the_coupling_eV": 0.0}, "ground_state": {"method": "r²SCAN+rVV10", "program": "dft", "energy_above_hull_meV_per_atom": 75, "magnetic_order": "none"}, "notes_on_the_results": {"notes": ["With the coupling any gap is under 0.05 eV in this functional, so there are no band edges to tell of.", "HSE06 with the coupling keeps a gap, of 0.08 eV.", "The remaining notes are on the crystal's structure and ground state.", "In r²SCAN+rVV10, a gap as narrow as this crystal's is often half the real one, or less."]}, "run_times": {"this_property": ["r²SCAN single point, 2 runs (4 atoms): 4 s (4×4×4 k-mesh) and 6 s (7×7×7 k-mesh) on 4 vCPUs (Intel Xeon).", "r²SCAN single point with band energies, 3 runs (4 atoms, 6×6×6 k-mesh): from 7 s (bands at 23 k-points) to 10 s (bands at 47 k-points) on 4 vCPUs (Intel Xeon), summing to 26 s.", "r²SCAN+SOC single point with band energies (4 atoms, 5×5×5 k-mesh, with a search for the band edges over many further k-points): 11 s on 16 vCPUs (Intel Xeon).", "Together these used 5.3 vCPU-minutes."]}}